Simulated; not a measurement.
{"formula": "Cs3As", "space_group": "P6_3cm", "property": "relaxed structure and ground state", "method": {"name": "revPBE", "program": "dft", "in_general": "The crystal is relaxed with density functional theory in a plane-wave PAW code, using revPBE, a GGA functional, with spin. DFT starts from a learned potential's guess (PET-MAD or PET-OMat) where that lies near the starting structure, and from the starting structure too where the guess goes far. A few collinear magnetic orders are tried wherever a moment survives, and the relaxation keeps the starting symmetry unless such an order lowers it. All this is at 0 K, for perfectly ordered crystals, without zero-point energy, spin–orbit coupling, a Hubbard U or long-range dispersion forces."}, "structure": {"cell": {"a": 11.396, "c": 11.669}, "sites": [["Cs", "2a", 0, 0, 0], ["Cs", "4b", "1/3", "2/3", 0.1012], ["Cs", "6c", 0.285, 0, 0.2325], ["Cs", "6c", 0.3763, 0, 0.8936], ["As", "6c", 0.3269, 0, 0.5649]], "relaxed_in": "revPBE", "starting_structure": "a measured one from the Crystallography Open Database", "before_relaxation": {"space_group": "P6_3cm", "cell": {"a": 10.783, "c": 11.147}, "sites": [["Cs", "2a", 0, 0, 0], ["Cs", "4b", "1/3", "2/3", 0.1258], ["Cs", "6c", 0.2957, 0, 0.2427], ["Cs", "6c", 0.3669, 0, 0.9112], ["As", "6c", 0.3284, 0, 0.5773]]}}, "values": {"volume_Å3_per_atom": 54.68, "density_g_per_cm3": 3.6, "formation_energy_eV_per_atom": -0.205, "band_gap_eV": 0.0, "magnetic_order": "none"}, "measured": ["Measured at an unlisted temperature: a = 10.783 Å and c = 11.147 Å (Hirt and Deiseroth, Zeitschrift für Kristallographie - New Crystal Structures 218, 6, 2003; COD 8100296). The relaxed volume is 16.9% larger. In the measured cell, the relaxed fractional coordinates put every atom within 0.16 Å of its measured place."], "notes_on_the_results": {"notes": ["Relaxed Cs₃As: space group P6_3cm, 24 atoms in the primitive cell, 54.68 Å³ per atom, 3.60 g/cm³", "Neighbours: Cs1 has 3 As at 3.80 Å [CsAs₃, with angles of 116°]. Cs2 has 3 As at 3.86 Å [CsAs₃ trigonal plane]. Cs3 has 3 As (1 at 3.91 and 2 at 4.02 Å) [CsAs₃, with angles of 107 and 122°]. Cs4 has 4 As (1 at 3.88, 1 at 3.93 and 2 at 4.50 Å) and 7 Cs at 4.09 to 4.46 Å [CsAs₄ tetrahedron, uneven bonds, angles 91 to 129°]. As has 10 Cs (8 at 3.80 to 4.02 and 2 at 4.50 Å).", "Formation energy: −0.205 eV per atom, from bcc Cs (space group Im-3m) and grey As (space group R-3m).", "Magnetism: no moments survive from a start with parallel spins.", "Band gap (revPBE): none, as the valence and conduction bands overlap, by at least 0.07 eV. The density of states at the Fermi level, averaged over about 0.1 eV, is 0.07 per eV per atom."]}, "run_times": {"this_calculation": ["revPBE single point, 3 runs (24 atoms): from 55 s (18 k-points, spin-polarised) to 2.1 min (3×3×3 k-mesh, spin-polarised, light settings) on 4 vCPUs, summing to 4.1 min.", "revPBE relaxation, 3 runs (24 atoms): from 24 s (3×3×3 k-mesh, 8 steps) to 50 s (5×5×5 k-mesh, 2 steps) on 16 vCPUs, summing to 2.0 min.", "revPBE single point with band energies, 2 runs (24 atoms, 4×4×4 k-mesh): 17 s (bands at 8 k-points) and 33 s (bands at 28 k-points) on 16 vCPUs (AMD EPYC).", "Together these used 62 vCPU-minutes."]}}